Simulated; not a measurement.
{"formula": "Cd2RuF8", "space_group": "C2/m", "property": "Mössbauer parameters", "of": {"nucleus": "99Ru"}, "method": {"name": "r²SCAN", "program": "dft", "known_error": "In our tests its isomer shifts missed 11 measured ones by 0.06 mm/s on average, of a range of 1.9."}, "notes": ["The parameters are for atoms at rest. Velocities are for the γ ray of 89.4 keV. The coupling is eQVzz, for the excited level's tabulated quadrupole moment Q of +231 mb (Stone, IAEA, INDC(NDS)-0833, 2021).", "The hyperfine field rests on the calculated magnetic order, leaves out its orbital and dipolar parts, which can be as large, and isn't given as a value. In our tests on two oxides, with parallel spins, it was 0.9 and 2.9 times the measured one.", "The isomer shift is against Ru metal, from the density at the nucleus by a straight line that is fitted to the measured shifts of 11 sites. Four of those are complex ions, which we calculated in salts of our own choice. We haven't compared this nucleus's calculated couplings with measured ones.", "The gradients are those of the magnetic state, whose order, uneven filling of the orbitals or slight distortion can give a site a gradient or an asymmetry that the structure's symmetry forbids.", "The gradient at Ru depends on how its open d shell is filled, which spin–orbit coupling, left out here, can change. In our tests on four salts of Fe with nearly degenerate d orbitals, the splittings were mostly 1.6 to 3 times too large.", "The remaining notes are on the crystal's structure and ground state.", "r²SCAN can choose the wrong magnetic order, or give one to a crystal that really has none."], "caution": "The crystal's structure or ground state is in some doubt; see the notes after the results.", "structure": {"cell": {"a": 9.561, "b": 7.24, "c": 4.45, "beta": 88.96}, "sites": [["Cd", "4i", 0.3621, 0, 0.2463], ["Ru", "2a", 0, 0, 0], ["F", "4i", 0.136, 0, 0.3173], ["F", "4i", 0.4045, 0, 0.7428], ["F", "8j", 0.1136, 0.1911, 0.8233]], "relaxed_in": "r²SCAN", "starting_structure": "a calculated one from the Alexandria database"}, "values": {"sites": {"Ru": {"isomer_shift_mm_per_s": -0.34, "quadrupole_coupling_mm_per_s": 1.86, "Vzz_1e21_V_per_m2": 24.1, "asymmetry": 0.31, "Vzz_axis": "along b", "contact_hyperfine_field_T": null}}}, "ground_state": {"method": "r²SCAN", "program": "dft", "energy_above_hull_meV_per_atom": 46, "magnetic_order": "antiferromagnetic", "kind_of_order_is_decided_in_this_method": false}, "notes_on_the_results": {"notes": ["At Ru the calculation gives a contact hyperfine field of size 43.5 T.", "By Löwdin's projections, Ru's d orbitals hold 5.82 electrons, and dxy + dx²−y² − (dxz + dyz)/2 − dz² is +0.67, with z along the axis of Vzz. These counts move charge from anions to cations, so they compare only between sites with like neighbours, and to about 0.03 electron. A positive imbalance makes Vzz more positive, but uneven p orbitals, which aren't counted, often outweigh it.", "The remaining notes are on the crystal's structure and ground state.", "The magnetic order is undecided, since the lowest states are too close to rank with confidence.", "Without a U, the gap in r²SCAN of a compound with moments on an open d shell can be several times too narrow.", "The ground state leaves out spin–orbit coupling, which is strong on Ru, and can change or remove the moments, and with them the order and any gap."]}, "run_times": {"this_property": ["r²SCAN single point with electric field gradients (22 atoms, 5×5×5 k-mesh, spin-polarised): 35 s on 16 vCPUs (Intel Xeon).", "r²SCAN single point (22 atoms, 5×5×5 k-mesh, spin-polarised): 46 s on 16 vCPUs (Intel Xeon).", "Together these used 22 vCPU-minutes."]}}